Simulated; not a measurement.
{"formula": "HfTiAg2Ge4", "space_group": "P4mm", "property": "orbital make-up of the electronic states", "method": {"name": "r²SCAN, with Löwdin's projections of the states", "program": "our DFT code", "known_error": "In our tests on 61 crystals, our DFT code and VASP agreed within 0.05 eV on a centre and 1 point on a share nine times in ten, but another choice of orbitals often changes a share by 10 to 60% of itself, and typically moves a centre by 0.1 eV, or by 0.3 for an early metal's d and 0.7 for a metal's p."}, "notes": ["Our DFT code projects the states on free atoms' orbitals, made orthogonal by Löwdin's method, and our own script averages over energy, so counts and shares are approximate.", "A shell's centre is the mean energy of the middle 80% of its filled states, over all its element's atoms, and its marks are the means around their 10% and 90% points. Its count includes its share of the bonds, so a formally empty shell has one too.", "Energies are from the Fermi level, and states are counted down to −12 eV, or −17 for Hf 5d, Ti 3d, Ge 4s and Ge 4p. A shell may have gaps between its marks, so its centre is a mean and needn't be a level. Weight in a distant band can pull a mark far out, and the centre too.", "Densities of states are of both spins, and are converged to about 5%, except beside narrow peaks and in dips. Those at the Fermi level are averaged over about 0.1 eV, so beside a steep edge they take in its tail.", "The rest of the states lies in shells that aren't named, such as most elements' outer s, or in no orbital, as between the atoms. Most metals' empty p shells aren't projected on, so their neighbours' counts and shares take in part of that weight.", "These states are calculated without spin–orbit coupling, which would split Hf 5d."], "values": {"filled_shells": {"Hf 5d": {"electrons_per_atom": 3.2, "centre_eV": -2.5, "lower_mark_eV": -7.7, "upper_mark_eV": -0.4}, "Ti 3d": {"electrons_per_atom": 3.0, "centre_eV": -1.57, "lower_mark_eV": -5.5, "upper_mark_eV": -0.2}, "Ag 4d": {"electrons_per_atom": 9.8, "centre_eV": -5.18, "lower_mark_eV": -6.5, "upper_mark_eV": -3.5}, "Ge 4s": {"electrons_per_atom": 1.4, "centre_eV": -8.51, "lower_mark_eV": -11.2, "upper_mark_eV": -3.4}, "Ge 4p": {"electrons_per_atom": 2.9, "centre_eV": -3.22, "lower_mark_eV": -7.8, "upper_mark_eV": -0.7}}, "states_at_the_fermi_level_per_eV_per_atom": 0.4, "mean_states_per_eV_per_atom_in_ranges_from_the_fermi_level": {"−1.5 to 0 eV": 0.54, "−0.3 to 0 eV": 0.55, "0 to 0.3 eV": 0.27, "0 to 1.5 eV": 0.33}, "shares_at_the_fermi_level_percent": {"Ti 3d": 34, "Ge 4p": 31, "Hf 5d": 20, "Ag 4d": 4, "Ge 4s": 3, "the rest": 9}, "states_at_the_fermi_level_per_eV_per_atom_of_its_element": {"Hf 5d": 0.63, "Ti 3d": 1.07, "Ag 4d": 0.066, "Ge 4s": 0.021, "Ge 4p": 0.25}}, "structure": {"cell": {"a": 3.809, "c": 9.454}, "sites": [["Hf", "1a", 0, 0, 0], ["Ti", "1b", 0.5, 0.5, 0.4421], ["Ag", "2c", 0.5, 0, 0.7153], ["Ge", "1a", 0, 0, 0.5067], ["Ge", "1b", 0.5, 0.5, 0.927], ["Ge", "2c", 0.5, 0, 0.2293]], "relaxed_in": "r²SCAN", "starting_structure": "a calculated one from the Open Quantum Materials Database"}, "ground_state": {"method": "r²SCAN", "program": "our DFT code", "energy_above_hull_meV_per_atom": 130, "magnetic_order": "none"}, "notes_on_the_results": {"notes": ["Within 1.5 eV of the Fermi level the density of states, per eV and atom and averaged over about 0.1 eV, is highest (0.66) at the lower end of that range. Within 1.5 eV of the Fermi level it is lowest (0.22) at +0.90 eV."]}, "run_times": {"this_property": ["Our DFT code, r²SCAN single point with density of states (8 atoms, 324 k-points, 2,023-point k-mesh for the density of states): 1.9 min on 4 vCPUs (Intel Xeon)."]}}